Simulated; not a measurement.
{"material": "amorphous Hf₀.₇Sn₀.₃O₂ on 4H-SiC", "family": "amorphous insulators on GaN and silicon carbide", "design": {"channel": "4H-SiC", "host": "Hf", "guest": "Sn", "share": 0.3, "nitrogen": 0}, "what": "one periodic stack of amorphous Hf₀.₇Sn₀.₃O₂ and 4H-SiC(0001), with two interfaces", "formula": "Hf23Sn10C120H24O78Si120", "method": "Quenched from the melt with the learned potential PET-MAD, and partly relaxed in r²SCAN with the channel's inner planes held. The barriers use this stack's line-up, HSE06 edges for the channel, and dielectric-dependent PBE0 edges for the vibrating glass. The channel is two mirrored halves, whose backs are capped with hydrogen and face each other across a gap.", "check_against_measurements": {"summary": "Barriers for holes were compared with 18 photoemission values from three groups, mostly of simple oxides on GaN. A change of insulator within one group's values was 0.63 eV off, against 1.03 eV for predicting no change, but among the metal oxides alone it was hardly better than predicting no change. Barriers for electrons failed the same check (1.6 eV off, no better than no change), and oxynitrides, the interface's own dipole and the other properties are unchecked.", "properties": {"barrier for holes": {"bar": "missed, with an error in a change of 0.63 eV, where 0.5 was allowed and predicting no change gives 1.03", "least_change_taken_as_resolved": "0.65 eV"}}, "failed": {"barrier for electrons": "an error in a change of 1.63 eV, against a bar of 0.50 and 1.60 for predicting no change"}}, "known_limit": "Against 12 measured cases on GaN and SiC, ten of this method's conduction edges were within about 0.8 eV, as often high as low. MgO's was about 3 eV too low, and that of an oxide of Al and Ti 1.5 eV too high. So a change in the barrier for electrons between insulators was no better than predicting none.", "caveats": ["By our own rule, a cell is partly crystallised if its cations' strongest Bragg peak is over half a perfect crystal's. Glassy ones have 0.15 to 0.4 of it, and some lie between.", "The hybrid's gaps of these glasses can miss those of real films by about 2 eV either way. Silica's is 9.9 eV against a measured 8.9 (Afanas'ev and Stesmans, 2000), and MgO's barriers on GaN are 2.3 eV for holes and 0.1 for electrons, against a measured 1.2 and 2.8 (Supardan and colleagues, 2019)."], "against_photoemission": "This very pair wasn't compared. In the check's HfO₂ on 4H-SiC, the insulator's conduction edge over the channel's valence edge is 0.23 eV above one group's measured value, and the barrier for holes is 0.57 eV above one group's measured value. This design may miss by another amount.", "quench_ps": 13.8, "partly_crystallised": false, "strongest_bragg_peak_of_the_cations": 0.246, "barriers_ev": {"electrons": 0.4, "holes": 1.432}, "r2scan_gap_at_one_k_point_ev": 0.046, "largest_force_left_ev_angstrom": 0.243, "structure_from_learned_potential": {"lattice_angstrom": [[9.228, 5.328, 0.0], [-9.228, 5.328, 0.0], [0.0, 0.0, 45.015]], "sites_fractional": [["Si", 0.9996, 0.5016, 0.6102], ["Si", 0.1681, 0.8353, 0.6074], ["Si", 0.0038, 0.0007, 0.6085], ["Si", 0.1637, 0.3317, 0.6112], ["Si", 0.3329, 0.6682, 0.6093], ["Si", 0.3335, 0.1671, 0.6094], ["Si", 0.4985, 0.4996, 0.6086], ["Si", 0.6697, 0.8321, 0.6093], ["Si", 0.4971, 0.9987, 0.6082], ["Si", 0.665, 0.3329, 0.6087], ["Si", 0.8326, 0.667, 0.6086], ["Si", 0.8258, 0.159, 0.6088], ["C", 0.1666, 0.6665, 0.5948], ["C", 0.3333, 0.0017, 0.5938], ["C", 0.1686, 0.1691, 0.5952], ["C", 0.3301, 0.4995, 0.5957], ["C", 0.5018, 0.8336, 0.5953], ["C", 0.4989, 0.333, 0.5949], ["C", 0.6662, 0.6658, 0.5945], ["C", 0.835, 0.9976, 0.5946], ["C", 0.6633, 0.1657, 0.5944], ["C", 0.8328, 0.4996, 0.5953], ["C", 0.0, 0.8327, 0.5943], ["C", 0.9965, 0.3315, 0.5966], ["Si", 0.1666, 0.6663, 0.553], ["Si", 0.3334, 0.0006, 0.5526], ["Si", 0.1673, 0.1675, 0.5533], ["Si", 0.3322, 0.4996, 0.5535], ["Si", 0.5004, 0.8333, 0.5532], ["Si", 0.4995, 0.333, 0.5531], ["Si", 0.6666, 0.6667, 0.5529], ["Si", 0.8336, 0.9993, 0.553], ["Si", 0.6659, 0.1665, 0.5529], ["Si", 0.8333, 0.4998, 0.5532], ["Si", 0.9998, 0.8332, 0.5528], ["Si", 0.9995, 0.3331, 0.5539], ["C", 0.1667, 0.5, 0.539], ["C", 0.3333, 0.8333, 0.539], ["C", 0.1667, 1.0, 0.539], ["C", 0.3333, 0.3333, 0.539], ["C", 0.5, 0.6667, 0.539], ["C", 0.5, 0.1667, 0.539], ["C", 0.6667, 0.5, 0.539], ["C", 0.8333, 0.8333, 0.539], ["C", 0.6667, 1.0, 0.539], ["C", 0.8333, 0.3333, 0.539], ["C", 0.0, 0.6667, 0.539], ["C", 0.0, 0.1667, 0.539], ["Si", 0.1667, 0.5, 0.4969], ["Si", 0.3333, 0.8333, 0.4969], ["Si", 0.1667, 1.0, 0.4969], ["Si", 0.3333, 0.3333, 0.4969], ["Si", 0.5, 0.6667, 0.4969], ["Si", 0.5, 0.1667, 0.4969], ["Si", 0.6667, 0.5, 0.4969], ["Si", 0.8333, 0.8333, 0.4969], ["Si", 0.6667, 1.0, 0.4969], ["Si", 0.8333, 0.3333, 0.4969], ["Si", 0.0, 0.6667, 0.4969], ["Si", 0.0, 0.1667, 0.4969], ["C", 0.1667, 0.6667, 0.4829], ["C", 0.3333, 0.0, 0.4829], ["C", 0.1667, 0.1667, 0.4829], ["C", 0.3333, 0.5, 0.4829], ["C", 0.5, 0.8333, 0.4829], ["C", 0.5, 0.3333, 0.4829], ["C", 0.6667, 0.6667, 0.4829], ["C", 0.8333, 0.0, 0.4829], ["C", 0.6667, 0.1667, 0.4829], ["C", 0.8333, 0.5, 0.4829], ["C", 0.0, 0.8333, 0.4829], ["C", 0.0, 0.3333, 0.4829], ["Si", 0.1667, 0.6667, 0.441], ["Si", 0.3333, 0.0, 0.441], ["Si", 0.1667, 0.1667, 0.441], ["Si", 0.3333, 0.5, 0.441], ["Si", 0.5, 0.8333, 0.441], ["Si", 0.5, 0.3333, 0.441], ["Si", 0.6667, 0.6667, 0.441], ["Si", 0.8333, 0.0, 0.441], ["Si", 0.6667, 0.1667, 0.441], ["Si", 0.8333, 0.5, 0.441], ["Si", 0.0, 0.8333, 0.441], ["Si", 0.0, 0.3333, 0.441], ["C", 1.0, 0.5, 0.4271], ["C", 0.1667, 0.8333, 0.4271], ["C", 0.0, 0.0, 0.4271], ["C", 0.1667, 0.3333, 0.4271], ["C", 0.3333, 0.6667, 0.4271], ["C", 0.3333, 0.1667, 0.4271], ["C", 0.5, 0.5, 0.4271], ["C", 0.6667, 0.8333, 0.4271], ["C", 0.5, 1.0, 0.4271], ["C", 0.6667, 0.3333, 0.4271], ["C", 0.8333, 0.6667, 0.4271], ["C", 0.8333, 0.1667, 0.4271], ["Si", 1.0, 0.5, 0.385], ["Si", 0.1667, 0.8333, 0.385], ["Si", 0.0, 0.0, 0.385], ["Si", 0.1667, 0.3333, 0.385], ["Si", 0.3333, 0.6667, 0.385], ["Si", 0.3333, 0.1667, 0.385], ["Si", 0.5, 0.5, 0.385], ["Si", 0.6667, 0.8333, 0.385], ["Si", 0.5, 1.0, 0.385], ["Si", 0.6667, 0.3333, 0.385], ["Si", 0.8333, 0.6667, 0.385], ["Si", 0.8333, 0.1667, 0.385], ["C", 0.1667, 0.6667, 0.371], ["C", 0.3333, 0.0, 0.371], ["C", 0.1667, 0.1667, 0.371], ["C", 0.3333, 0.5, 0.371], ["C", 0.5, 0.8333, 0.371], ["C", 0.5, 0.3333, 0.371], ["C", 0.6667, 0.6667, 0.371], ["C", 0.8333, 0.0, 0.371], ["C", 0.6667, 0.1667, 0.371], ["C", 0.8333, 0.5, 0.371], ["C", 0.0, 0.8333, 0.371], ["C", 0.0, 0.3333, 0.371], ["H", 0.1667, 0.6667, 0.3473], ["H", 0.3333, 0.0, 0.3473], ["H", 0.1667, 0.1667, 0.3473], ["H", 0.3333, 0.5, 0.3473], ["H", 0.5, 0.8333, 0.3473], ["H", 0.5, 0.3333, 0.3473], ["H", 0.6667, 0.6667, 0.3473], ["H", 0.8333, 0.0, 0.3473], ["H", 0.6667, 0.1667, 0.3473], ["H", 0.8333, 0.5, 0.3473], ["H", 0.0, 0.8333, 0.3473], ["H", 0.0, 0.3333, 0.3473], ["Si", 0.001, 0.4999, 0.0001], ["Si", 0.1641, 0.8352, 0.0003], ["Si", 0.9987, 0.0007, 0.9994], ["Si", 0.1678, 0.3364, 0.0], ["Si", 0.3314, 0.6684, 0.9981], ["Si", 0.3376, 0.1703, 0.0], ["Si", 0.5019, 0.5048, 0.0006], ["Si", 0.6682, 0.8368, 0.9989], ["Si", 0.5022, 0.0054, 0.9982], ["Si", 0.672, 0.337, 1.0], ["Si", 0.8346, 0.6693, 0.9995], ["Si", 0.8353, 0.1713, 0.9982], ["C", 0.1662, 0.6683, 0.0141], ["C", 0.3337, 0.0018, 0.0135], ["C", 0.1685, 0.1681, 0.0134], ["C", 0.3336, 0.5041, 0.0143], ["C", 0.4996, 0.8358, 0.0122], ["C", 0.5036, 0.3364, 0.0143], ["C", 0.6688, 0.6706, 0.0142], ["C", 0.8336, 0.004, 0.0136], ["C", 0.6683, 0.1688, 0.014], ["C", 0.8359, 0.5032, 0.0139], ["C", 0.9996, 0.8353, 0.0147], ["C", 0.001, 0.3347, 0.0142], ["Si", 0.1667, 0.6667, 0.0556], ["Si", 0.3335, 0.0004, 0.0555], ["Si", 0.167, 0.1667, 0.0554], ["Si", 0.3332, 0.5012, 0.0556], ["Si", 0.4999, 0.8337, 0.0548], ["Si", 0.5007, 0.3337, 0.0558], ["Si", 0.6673, 0.6677, 0.0556], ["Si", 0.8332, 0.0008, 0.0552], ["Si", 0.6669, 0.1666, 0.0554], ["Si", 0.8337, 0.5006, 0.0557], ["Si", 0.9997, 0.8336, 0.0559], ["Si", 1.0, 0.3333, 0.0557], ["C", 0.1667, 0.5, 0.0698], ["C", 0.3333, 0.8333, 0.0698], ["C", 0.1667, 1.0, 0.0698], ["C", 0.3333, 0.3333, 0.0698], ["C", 0.5, 0.6667, 0.0698], ["C", 0.5, 0.1667, 0.0698], ["C", 0.6667, 0.5, 0.0698], ["C", 0.8333, 0.8333, 0.0698], ["C", 0.6667, 1.0, 0.0698], ["C", 0.8333, 0.3333, 0.0698], ["C", 0.0, 0.6667, 0.0698], ["C", 0.0, 0.1667, 0.0698], ["Si", 0.1667, 0.5, 0.1119], ["Si", 0.3333, 0.8333, 0.1119], ["Si", 0.1667, 1.0, 0.1119], ["Si", 0.3333, 0.3333, 0.1119], ["Si", 0.5, 0.6667, 0.1119], ["Si", 0.5, 0.1667, 0.1119], ["Si", 0.6667, 0.5, 0.1119], ["Si", 0.8333, 0.8333, 0.1119], ["Si", 0.6667, 1.0, 0.1119], ["Si", 0.8333, 0.3333, 0.1119], ["Si", 0.0, 0.6667, 0.1119], ["Si", 0.0, 0.1667, 0.1119], ["C", 0.1667, 0.6667, 0.1259], ["C", 0.3333, 0.0, 0.1259], ["C", 0.1667, 0.1667, 0.1259], ["C", 0.3333, 0.5, 0.1259], ["C", 0.5, 0.8333, 0.1259], ["C", 0.5, 0.3333, 0.1259], ["C", 0.6667, 0.6667, 0.1259], ["C", 0.8333, 0.0, 0.1259], ["C", 0.6667, 0.1667, 0.1259], ["C", 0.8333, 0.5, 0.1259], ["C", 0.0, 0.8333, 0.1259], ["C", 0.0, 0.3333, 0.1259], ["Si", 0.1667, 0.6667, 0.1678], ["Si", 0.3333, 0.0, 0.1678], ["Si", 0.1667, 0.1667, 0.1678], ["Si", 0.3333, 0.5, 0.1678], ["Si", 0.5, 0.8333, 0.1678], ["Si", 0.5, 0.3333, 0.1678], ["Si", 0.6667, 0.6667, 0.1678], ["Si", 0.8333, 0.0, 0.1678], ["Si", 0.6667, 0.1667, 0.1678], ["Si", 0.8333, 0.5, 0.1678], ["Si", 0.0, 0.8333, 0.1678], ["Si", 0.0, 0.3333, 0.1678], ["C", 1.0, 0.5, 0.1817], ["C", 0.1667, 0.8333, 0.1817], ["C", 0.0, 0.0, 0.1817], ["C", 0.1667, 0.3333, 0.1817], ["C", 0.3333, 0.6667, 0.1817], ["C", 0.3333, 0.1667, 0.1817], ["C", 0.5, 0.5, 0.1817], ["C", 0.6667, 0.8333, 0.1817], ["C", 0.5, 1.0, 0.1817], ["C", 0.6667, 0.3333, 0.1817], ["C", 0.8333, 0.6667, 0.1817], ["C", 0.8333, 0.1667, 0.1817], ["Si", 1.0, 0.5, 0.2237], ["Si", 0.1667, 0.8333, 0.2237], ["Si", 0.0, 0.0, 0.2237], ["Si", 0.1667, 0.3333, 0.2237], ["Si", 0.3333, 0.6667, 0.2237], ["Si", 0.3333, 0.1667, 0.2237], ["Si", 0.5, 0.5, 0.2237], ["Si", 0.6667, 0.8333, 0.2237], ["Si", 0.5, 1.0, 0.2237], ["Si", 0.6667, 0.3333, 0.2237], ["Si", 0.8333, 0.6667, 0.2237], ["Si", 0.8333, 0.1667, 0.2237], ["C", 0.1667, 0.6667, 0.2377], ["C", 0.3333, 0.0, 0.2377], ["C", 0.1667, 0.1667, 0.2377], ["C", 0.3333, 0.5, 0.2377], ["C", 0.5, 0.8333, 0.2377], ["C", 0.5, 0.3333, 0.2377], ["C", 0.6667, 0.6667, 0.2377], ["C", 0.8333, 0.0, 0.2377], ["C", 0.6667, 0.1667, 0.2377], ["C", 0.8333, 0.5, 0.2377], ["C", 0.0, 0.8333, 0.2377], ["C", 0.0, 0.3333, 0.2377], ["H", 0.1667, 0.6667, 0.2615], ["H", 0.3333, 0.0, 0.2615], ["H", 0.1667, 0.1667, 0.2615], ["H", 0.3333, 0.5, 0.2615], ["H", 0.5, 0.8333, 0.2615], ["H", 0.5, 0.3333, 0.2615], ["H", 0.6667, 0.6667, 0.2615], ["H", 0.8333, 0.0, 0.2615], ["H", 0.6667, 0.1667, 0.2615], ["H", 0.8333, 0.5, 0.2615], ["H", 0.0, 0.8333, 0.2615], ["H", 0.0, 0.3333, 0.2615], ["O", 0.9149, 0.2087, 0.6906], ["O", 0.2048, 0.8044, 0.9024], ["O", 0.4023, 0.0742, 0.9049], ["O", 0.5117, 0.0211, 0.7671], ["Hf", 0.1565, 0.6795, 0.9388], ["O", 0.8359, 0.6717, 0.9635], ["Hf", 0.5824, 0.5705, 0.7474], ["Sn", 0.9035, 0.9921, 0.7415], ["O", 0.3391, 0.6841, 0.6459], ["O", 0.529, 0.8568, 0.6874], ["O", 0.81, 0.2993, 0.7596], ["Hf", 0.136, 0.3185, 0.6913], ["O", 0.3569, 0.4084, 0.8521], ["O", 0.0199, 0.0045, 0.6444], ["O", 0.8447, 0.0232, 0.7839], ["Sn", 0.042, 0.8178, 0.7801], ["Hf", 0.952, 0.4406, 0.7931], ["O", 0.9949, 0.5397, 0.9084], ["O", 0.7726, 0.7827, 0.7562], ["Sn", 0.176, 0.3396, 0.8812], ["O", 0.6888, 0.231, 0.9053], ["Hf", 0.4166, 0.9234, 0.8124], ["O", 0.3412, 0.0141, 0.6918], ["O", 0.5255, 0.9639, 0.8575], ["O", 0.1776, 0.5185, 0.8676], ["O", 0.7061, 0.7113, 0.9038], ["Hf", 0.5877, 0.2395, 0.7761], ["O", 0.9129, 0.6093, 0.7762], ["O", 0.9273, 0.957, 0.6969], ["O", 0.6339, 0.161, 0.7031], ["Hf", 0.1864, 0.9925, 0.8924], ["O", 0.311, 0.6679, 0.9621], ["O", 0.0847, 0.7866, 0.6932], ["O", 0.6725, 0.8373, 0.9629], ["Sn", 0.7106, 0.8195, 0.7991], ["O", 0.218, 0.1854, 0.7031], ["O", 0.6205, 0.6319, 0.7049], ["O", 0.9585, 0.5656, 0.8318], ["O", 0.3926, 0.2305, 0.786], ["Hf", 0.2597, 0.5715, 0.7398], ["O", 0.0055, 0.5158, 0.6465], ["O", 0.5238, 0.1347, 0.8193], ["O", 0.7291, 0.3757, 0.805], ["O", 0.7313, 0.9966, 0.7247], ["O", 0.8984, 0.8042, 0.8115], ["Hf", 0.095, 0.6483, 0.867], ["Hf", 0.3277, 0.232, 0.8297], ["O", 0.5251, 0.3676, 0.9165], ["Hf", 0.7741, 0.5696, 0.8163], ["O", 0.5922, 0.3907, 0.7481], ["Hf", 0.5028, 0.6443, 0.6739], ["Hf", 0.5368, 0.4911, 0.8829], ["O", 0.8428, 0.1919, 0.9626], ["O", 0.3178, 0.5188, 0.6961], ["O", 0.1763, 0.843, 0.6435], ["O", 0.7162, 0.6186, 0.8548], ["Sn", 0.53, 0.1922, 0.9379], ["O", 0.1122, 0.1604, 0.8533], ["Hf", 0.8847, 0.3314, 0.928], ["Hf", 0.3077, 0.8206, 0.6757], ["O", 0.3489, 0.4364, 0.7501], ["Sn", 0.5146, 0.1705, 0.67], ["O", 0.4839, 0.7196, 0.7497], ["Hf", 0.5344, 0.1464, 0.8685], ["Hf", 0.8547, 0.8226, 0.8693], ["O", 0.4976, 0.5061, 0.6444], ["Hf", 0.2371, 0.2193, 0.7556], ["Sn", 0.8264, 0.8261, 0.9401], ["O", 0.6732, 0.8234, 0.6459], ["O", 0.039, 0.8216, 0.8637], ["O", 0.4934, 0.5009, 0.9653], ["O", 0.1475, 0.5428, 0.7759], ["O", 0.3555, 0.1852, 0.9633], ["O", 0.1758, 0.3375, 0.9644], ["O", 0.3367, 0.1615, 0.6463], ["O", 0.9479, 0.2963, 0.8214], ["O", 0.1531, 0.8264, 0.9642], ["Hf", 0.9678, 0.1296, 0.8207], ["O", 0.5024, 0.0212, 0.9625], ["O", 0.1554, 0.196, 0.7978], ["O", 0.9895, 0.9892, 0.9639], ["O", 0.0711, 0.4512, 0.7152], ["O", 0.2363, 0.8888, 0.7927], ["O", 0.5241, 0.808, 0.81], ["O", 0.6177, 0.5966, 0.7952], ["O", 0.306, 0.0659, 0.8542], ["Sn", 0.8449, 0.3165, 0.7163], ["O", 0.0866, 0.9791, 0.7522], ["O", 0.2251, 0.1964, 0.9065], ["O", 0.832, 0.6714, 0.6448], ["O", 0.8098, 0.4717, 0.7024], ["O", 0.3617, 0.4867, 0.906], ["O", 0.9694, 0.9279, 0.9063], ["O", 0.4797, 0.9939, 0.6448], ["O", 0.1572, 0.3266, 0.6472], ["O", 0.279, 0.7626, 0.8414], ["O", 0.3013, 0.7643, 0.7198], ["Hf", 0.7672, 0.9954, 0.6783], ["O", 0.8027, 0.9408, 0.8416], ["Sn", 0.929, 0.6112, 0.6734], ["Sn", 0.4456, 0.7367, 0.8591], ["Hf", 0.1328, 0.9963, 0.6792], ["O", 0.0024, 0.4977, 0.9636], ["O", 0.0527, 0.2099, 0.7415], ["O", 0.7891, 0.1195, 0.6432], ["O", 0.6871, 0.3402, 0.9638], ["Hf", 0.3369, 0.3516, 0.9394], ["Hf", 0.5181, 0.9046, 0.733], ["O", 0.6618, 0.3305, 0.6452], ["O", 0.5407, 0.3351, 0.8549], ["O", 0.9946, 0.273, 0.9043]]}, "structure_after_r2scan": {"lattice_angstrom": [[9.228, 5.328, 0.0], [-9.228, 5.328, 0.0], [0.0, 0.0, 45.015]], "sites_fractional": [["Si", 0.9989, 0.5009, 0.61], ["Si", 0.1672, 0.8356, 0.6076], ["Si", 0.0025, 0.0005, 0.6085], ["Si", 0.1629, 0.3315, 0.6106], ["Si", 0.3319, 0.6681, 0.6093], ["Si", 0.3325, 0.1668, 0.6094], ["Si", 0.4978, 0.4991, 0.6088], ["Si", 0.6682, 0.8316, 0.6094], ["Si", 0.4965, 0.9984, 0.6084], ["Si", 0.6642, 0.3322, 0.6089], ["Si", 0.8318, 0.6667, 0.6087], ["Si", 0.8246, 0.1584, 0.6089], ["C", 0.1653, 0.6662, 0.5949], ["C", 0.3323, 0.001, 0.5939], ["C", 0.1671, 0.1681, 0.5951], ["C", 0.3293, 0.4992, 0.5956], ["C", 0.5006, 0.833, 0.5953], ["C", 0.4979, 0.3327, 0.595], ["C", 0.665, 0.6651, 0.5947], ["C", 0.8337, 0.9968, 0.5946], ["C", 0.6624, 0.1652, 0.5944], ["C", 0.8316, 0.4988, 0.5953], ["C", 0.9988, 0.8322, 0.5944], ["C", 0.995, 0.3305, 0.5965], ["Si", 0.1667, 0.6666, 0.5531], ["Si", 0.3335, 0.0008, 0.5527], ["Si", 0.1674, 0.1675, 0.5533], ["Si", 0.3325, 0.4999, 0.5535], ["Si", 0.5005, 0.8335, 0.5532], ["Si", 0.4997, 0.3332, 0.5532], ["Si", 0.6668, 0.6668, 0.5531], ["Si", 0.8336, 0.9994, 0.5531], ["Si", 0.6659, 0.1666, 0.5529], ["Si", 0.8333, 0.4998, 0.5533], ["Si", 0.9999, 0.8334, 0.5529], ["Si", 0.9993, 0.3331, 0.5538], ["C", 0.1667, 0.5, 0.539], ["C", 0.3333, 0.8333, 0.539], ["C", 0.1667, 1.0, 0.539], ["C", 0.3333, 0.3333, 0.539], ["C", 0.5, 0.6667, 0.539], ["C", 0.5, 0.1667, 0.539], ["C", 0.6667, 0.5, 0.539], ["C", 0.8333, 0.8333, 0.539], ["C", 0.6667, 1.0, 0.539], ["C", 0.8333, 0.3333, 0.539], ["C", 0.0, 0.6667, 0.539], ["C", 0.0, 0.1667, 0.539], ["Si", 0.1667, 0.5, 0.4969], ["Si", 0.3333, 0.8333, 0.4969], ["Si", 0.1667, 1.0, 0.4969], ["Si", 0.3333, 0.3333, 0.4969], ["Si", 0.5, 0.6667, 0.4969], ["Si", 0.5, 0.1667, 0.4969], ["Si", 0.6667, 0.5, 0.4969], ["Si", 0.8333, 0.8333, 0.4969], ["Si", 0.6667, 1.0, 0.4969], ["Si", 0.8333, 0.3333, 0.4969], ["Si", 0.0, 0.6667, 0.4969], ["Si", 0.0, 0.1667, 0.4969], ["C", 0.1667, 0.6667, 0.4829], ["C", 0.3333, 0.0, 0.4829], ["C", 0.1667, 0.1667, 0.4829], ["C", 0.3333, 0.5, 0.4829], ["C", 0.5, 0.8333, 0.4829], ["C", 0.5, 0.3333, 0.4829], ["C", 0.6667, 0.6667, 0.4829], ["C", 0.8333, 0.0, 0.4829], ["C", 0.6667, 0.1667, 0.4829], ["C", 0.8333, 0.5, 0.4829], ["C", 0.0, 0.8333, 0.4829], ["C", 0.0, 0.3333, 0.4829], ["Si", 0.1667, 0.6667, 0.441], ["Si", 0.3333, 0.0, 0.441], ["Si", 0.1667, 0.1667, 0.441], ["Si", 0.3333, 0.5, 0.441], ["Si", 0.5, 0.8333, 0.441], ["Si", 0.5, 0.3333, 0.441], ["Si", 0.6667, 0.6667, 0.441], ["Si", 0.8333, 0.0, 0.441], ["Si", 0.6667, 0.1667, 0.441], ["Si", 0.8333, 0.5, 0.441], ["Si", 0.0, 0.8333, 0.441], ["Si", 0.0, 0.3333, 0.441], ["C", 1.0, 0.5, 0.4271], ["C", 0.1667, 0.8333, 0.4271], ["C", 0.0, 0.0, 0.4271], ["C", 0.1667, 0.3333, 0.4271], ["C", 0.3333, 0.6667, 0.4271], ["C", 0.3333, 0.1667, 0.4271], ["C", 0.5, 0.5, 0.4271], ["C", 0.6667, 0.8333, 0.4271], ["C", 0.5, 1.0, 0.4271], ["C", 0.6667, 0.3333, 0.4271], ["C", 0.8333, 0.6667, 0.4271], ["C", 0.8333, 0.1667, 0.4271], ["Si", 1.0, 0.5, 0.385], ["Si", 0.1667, 0.8333, 0.385], ["Si", 0.0, 0.0, 0.385], ["Si", 0.1667, 0.3333, 0.385], ["Si", 0.3333, 0.6667, 0.385], ["Si", 0.3333, 0.1667, 0.385], ["Si", 0.5, 0.5, 0.385], ["Si", 0.6667, 0.8333, 0.385], ["Si", 0.5, 1.0, 0.385], ["Si", 0.6667, 0.3333, 0.385], ["Si", 0.8333, 0.6667, 0.385], ["Si", 0.8333, 0.1667, 0.385], ["C", 0.1667, 0.6667, 0.371], ["C", 0.3333, 0.0, 0.371], ["C", 0.1667, 0.1667, 0.371], ["C", 0.3333, 0.5, 0.371], ["C", 0.5, 0.8333, 0.371], ["C", 0.5, 0.3333, 0.371], ["C", 0.6667, 0.6667, 0.371], ["C", 0.8333, 0.0, 0.371], ["C", 0.6667, 0.1667, 0.371], ["C", 0.8333, 0.5, 0.371], ["C", 0.0, 0.8333, 0.371], ["C", 0.0, 0.3333, 0.371], ["H", 0.1667, 0.6667, 0.3473], ["H", 0.3333, 0.0, 0.3473], ["H", 0.1667, 0.1667, 0.3473], ["H", 0.3333, 0.5, 0.3473], ["H", 0.5, 0.8333, 0.3473], ["H", 0.5, 0.3333, 0.3473], ["H", 0.6667, 0.6667, 0.3473], ["H", 0.8333, 0.0, 0.3473], ["H", 0.6667, 0.1667, 0.3473], ["H", 0.8333, 0.5, 0.3473], ["H", 0.0, 0.8333, 0.3473], ["H", 0.0, 0.3333, 0.3473], ["Si", 0.0017, 0.498, 0.9997], ["Si", 0.1659, 0.834, 0.9997], ["Si", 0.0008, 0.9999, 0.9992], ["Si", 0.1695, 0.3347, 0.9993], ["Si", 0.334, 0.6672, 0.9981], ["Si", 0.3387, 0.1687, 0.9996], ["Si", 0.5026, 0.5022, 0.9996], ["Si", 0.6701, 0.8351, 0.9981], ["Si", 0.504, 0.0036, 0.9985], ["Si", 0.6726, 0.3364, 0.0002], ["Si", 0.8361, 0.6673, 0.9994], ["Si", 0.8374, 0.1704, 0.9979], ["C", 0.1664, 0.6661, 0.0139], ["C", 0.3336, 0.9993, 0.0135], ["C", 0.1686, 0.1657, 0.0133], ["C", 0.3337, 0.5013, 0.014], ["C", 0.5007, 0.8333, 0.0123], ["C", 0.5029, 0.3337, 0.0144], ["C", 0.668, 0.6672, 0.0138], ["C", 0.833, 0.0012, 0.0135], ["C", 0.6684, 0.1664, 0.0142], ["C", 0.8364, 0.501, 0.0141], ["C", 1.0, 0.8327, 0.0146], ["C", 0.0018, 0.3325, 0.014], ["Si", 0.1671, 0.6668, 0.0555], ["Si", 0.3338, 0.0003, 0.0554], ["Si", 0.1674, 0.1667, 0.0553], ["Si", 0.3339, 0.501, 0.0555], ["Si", 0.5007, 0.8337, 0.0548], ["Si", 0.501, 0.3339, 0.0558], ["Si", 0.6674, 0.6674, 0.0554], ["Si", 0.8336, 0.0009, 0.0552], ["Si", 0.6677, 0.1669, 0.0556], ["Si", 0.8344, 0.5008, 0.0557], ["Si", 0.0004, 0.8338, 0.0558], ["Si", 0.0007, 0.3335, 0.0555], ["C", 0.1667, 0.5, 0.0698], ["C", 0.3333, 0.8333, 0.0698], ["C", 0.1667, 1.0, 0.0698], ["C", 0.3333, 0.3333, 0.0698], ["C", 0.5, 0.6667, 0.0698], ["C", 0.5, 0.1667, 0.0698], ["C", 0.6667, 0.5, 0.0698], ["C", 0.8333, 0.8333, 0.0698], ["C", 0.6667, 1.0, 0.0698], ["C", 0.8333, 0.3333, 0.0698], ["C", 0.0, 0.6667, 0.0698], ["C", 0.0, 0.1667, 0.0698], ["Si", 0.1667, 0.5, 0.1119], ["Si", 0.3333, 0.8333, 0.1119], ["Si", 0.1667, 1.0, 0.1119], ["Si", 0.3333, 0.3333, 0.1119], ["Si", 0.5, 0.6667, 0.1119], ["Si", 0.5, 0.1667, 0.1119], ["Si", 0.6667, 0.5, 0.1119], ["Si", 0.8333, 0.8333, 0.1119], ["Si", 0.6667, 1.0, 0.1119], ["Si", 0.8333, 0.3333, 0.1119], ["Si", 0.0, 0.6667, 0.1119], ["Si", 0.0, 0.1667, 0.1119], ["C", 0.1667, 0.6667, 0.1259], ["C", 0.3333, 0.0, 0.1259], ["C", 0.1667, 0.1667, 0.1259], ["C", 0.3333, 0.5, 0.1259], ["C", 0.5, 0.8333, 0.1259], ["C", 0.5, 0.3333, 0.1259], ["C", 0.6667, 0.6667, 0.1259], ["C", 0.8333, 0.0, 0.1259], ["C", 0.6667, 0.1667, 0.1259], ["C", 0.8333, 0.5, 0.1259], ["C", 0.0, 0.8333, 0.1259], ["C", 0.0, 0.3333, 0.1259], ["Si", 0.1667, 0.6667, 0.1678], ["Si", 0.3333, 0.0, 0.1678], ["Si", 0.1667, 0.1667, 0.1678], ["Si", 0.3333, 0.5, 0.1678], ["Si", 0.5, 0.8333, 0.1678], ["Si", 0.5, 0.3333, 0.1678], ["Si", 0.6667, 0.6667, 0.1678], ["Si", 0.8333, 0.0, 0.1678], ["Si", 0.6667, 0.1667, 0.1678], ["Si", 0.8333, 0.5, 0.1678], ["Si", 0.0, 0.8333, 0.1678], ["Si", 0.0, 0.3333, 0.1678], ["C", 1.0, 0.5, 0.1817], ["C", 0.1667, 0.8333, 0.1817], ["C", 0.0, 0.0, 0.1817], ["C", 0.1667, 0.3333, 0.1817], ["C", 0.3333, 0.6667, 0.1817], ["C", 0.3333, 0.1667, 0.1817], ["C", 0.5, 0.5, 0.1817], ["C", 0.6667, 0.8333, 0.1817], ["C", 0.5, 1.0, 0.1817], ["C", 0.6667, 0.3333, 0.1817], ["C", 0.8333, 0.6667, 0.1817], ["C", 0.8333, 0.1667, 0.1817], ["Si", 1.0, 0.5, 0.2237], ["Si", 0.1667, 0.8333, 0.2237], ["Si", 0.0, 0.0, 0.2237], ["Si", 0.1667, 0.3333, 0.2237], ["Si", 0.3333, 0.6667, 0.2237], ["Si", 0.3333, 0.1667, 0.2237], ["Si", 0.5, 0.5, 0.2237], ["Si", 0.6667, 0.8333, 0.2237], ["Si", 0.5, 1.0, 0.2237], ["Si", 0.6667, 0.3333, 0.2237], ["Si", 0.8333, 0.6667, 0.2237], ["Si", 0.8333, 0.1667, 0.2237], ["C", 0.1667, 0.6667, 0.2377], ["C", 0.3333, 0.0, 0.2377], ["C", 0.1667, 0.1667, 0.2377], ["C", 0.3333, 0.5, 0.2377], ["C", 0.5, 0.8333, 0.2377], ["C", 0.5, 0.3333, 0.2377], ["C", 0.6667, 0.6667, 0.2377], ["C", 0.8333, 0.0, 0.2377], ["C", 0.6667, 0.1667, 0.2377], ["C", 0.8333, 0.5, 0.2377], ["C", 0.0, 0.8333, 0.2377], ["C", 0.0, 0.3333, 0.2377], ["H", 0.1667, 0.6667, 0.2615], ["H", 0.3333, 0.0, 0.2615], ["H", 0.1667, 0.1667, 0.2615], ["H", 0.3333, 0.5, 0.2615], ["H", 0.5, 0.8333, 0.2615], ["H", 0.5, 0.3333, 0.2615], ["H", 0.6667, 0.6667, 0.2615], ["H", 0.8333, 0.0, 0.2615], ["H", 0.6667, 0.1667, 0.2615], ["H", 0.8333, 0.5, 0.2615], ["H", 0.0, 0.8333, 0.2615], ["H", 0.0, 0.3333, 0.2615], ["O", 0.9104, 0.204, 0.69], ["O", 0.2151, 0.7925, 0.9023], ["O", 0.411, 0.0653, 0.906], ["O", 0.4985, 0.013, 0.7697], ["Hf", 0.1613, 0.6727, 0.9388], ["O", 0.8392, 0.6675, 0.9635], ["Hf", 0.5732, 0.5619, 0.7478], ["Sn", 0.8896, 0.9754, 0.742], ["O", 0.3364, 0.683, 0.6459], ["O", 0.5217, 0.8514, 0.6885], ["O", 0.8017, 0.2934, 0.7584], ["Hf", 0.1305, 0.3159, 0.6901], ["O", 0.3741, 0.3584, 0.8508], ["O", 0.0157, 0.0032, 0.6445], ["O", 0.8268, 0.0024, 0.7847], ["Sn", 0.0356, 0.8193, 0.784], ["Hf", 0.9424, 0.4365, 0.7917], ["O", 0.0097, 0.5294, 0.9076], ["O", 0.7637, 0.7685, 0.7572], ["Sn", 0.1853, 0.3221, 0.8774], ["O", 0.698, 0.2265, 0.9066], ["Hf", 0.4146, 0.9394, 0.8145], ["O", 0.335, 0.0104, 0.6919], ["O", 0.5487, 0.0049, 0.8534], ["O", 0.1742, 0.493, 0.8624], ["O", 0.7188, 0.6955, 0.9039], ["Hf", 0.5787, 0.241, 0.7735], ["O", 0.9153, 0.6122, 0.7791], ["O", 0.9162, 0.9467, 0.6968], ["O", 0.6293, 0.1544, 0.7025], ["Hf", 0.1907, 0.9776, 0.894], ["O", 0.3161, 0.6643, 0.9622], ["O", 0.0783, 0.7777, 0.693], ["O", 0.6762, 0.8327, 0.9621], ["Sn", 0.6985, 0.7978, 0.801], ["O", 0.2073, 0.1785, 0.7027], ["O", 0.6113, 0.6293, 0.7055], ["O", 0.9522, 0.5543, 0.8335], ["O", 0.3774, 0.2204, 0.7795], ["Hf", 0.2524, 0.5662, 0.7398], ["O", 0.0039, 0.5129, 0.6464], ["O", 0.4904, 0.1572, 0.8195], ["O", 0.7198, 0.3708, 0.8023], ["O", 0.7226, 0.9896, 0.7252], ["O", 0.8884, 0.7957, 0.8157], ["Hf", 0.1051, 0.6328, 0.866], ["Hf", 0.2968, 0.1806, 0.8232], ["O", 0.5238, 0.3518, 0.915], ["Hf", 0.7594, 0.5475, 0.8231], ["O", 0.5885, 0.3867, 0.7448], ["Hf", 0.497, 0.6411, 0.674], ["Hf", 0.5533, 0.4962, 0.8832], ["O", 0.843, 0.1861, 0.9624], ["O", 0.3097, 0.5164, 0.6952], ["O", 0.1747, 0.8446, 0.6438], ["O", 0.6816, 0.6477, 0.8508], ["Sn", 0.538, 0.1868, 0.9383], ["O", 0.1006, 0.1392, 0.8509], ["Hf", 0.8976, 0.3222, 0.9265], ["Hf", 0.3041, 0.8178, 0.6762], ["O", 0.3351, 0.4268, 0.7485], ["Sn", 0.5095, 0.1687, 0.6699], ["O", 0.4763, 0.714, 0.7519], ["Hf", 0.5398, 0.1721, 0.8693], ["Hf", 0.8615, 0.8268, 0.8679], ["O", 0.4947, 0.504, 0.6445], ["Hf", 0.2192, 0.207, 0.7522], ["Sn", 0.8314, 0.8207, 0.9398], ["O", 0.6681, 0.8216, 0.6461], ["O", 0.04, 0.8088, 0.8654], ["O", 0.4907, 0.4912, 0.9643], ["O", 0.1409, 0.5415, 0.7755], ["O", 0.3566, 0.1802, 0.9631], ["O", 0.1775, 0.3327, 0.9636], ["O", 0.3345, 0.1611, 0.6463], ["O", 0.9367, 0.2891, 0.8192], ["O", 0.1552, 0.8218, 0.9636], ["Hf", 0.9521, 0.1203, 0.8197], ["O", 0.5059, 0.016, 0.9629], ["O", 0.1325, 0.1662, 0.7952], ["O", 0.9903, 0.9854, 0.9639], ["O", 0.0647, 0.4451, 0.715], ["O", 0.2254, 0.9345, 0.8028], ["O", 0.5251, 0.8115, 0.8135], ["O", 0.614, 0.5785, 0.7948], ["O", 0.3126, 0.0662, 0.8581], ["Sn", 0.8399, 0.3102, 0.7155], ["O", 0.0743, 0.9608, 0.7514], ["O", 0.224, 0.1819, 0.9063], ["O", 0.8303, 0.6703, 0.6449], ["O", 0.8035, 0.4644, 0.7018], ["O", 0.3652, 0.4739, 0.903], ["O", 0.9694, 0.9247, 0.9062], ["O", 0.479, 0.9935, 0.645], ["O", 0.1554, 0.3252, 0.6465], ["O", 0.2915, 0.7721, 0.8429], ["O", 0.2974, 0.7621, 0.7207], ["Hf", 0.7586, 0.9916, 0.6784], ["O", 0.7986, 0.9463, 0.8441], ["Sn", 0.9225, 0.6036, 0.673], ["Sn", 0.482, 0.7824, 0.8613], ["Hf", 0.1221, 0.9851, 0.679], ["O", 0.0042, 0.4931, 0.9633], ["O", 0.032, 0.1953, 0.7413], ["O", 0.7848, 0.1161, 0.6431], ["O", 0.6852, 0.3389, 0.9644], ["Hf", 0.3345, 0.3398, 0.9377], ["Hf", 0.5112, 0.897, 0.7347], ["O", 0.6596, 0.3274, 0.6453], ["O", 0.6457, 0.3949, 0.8591], ["O", 0.0088, 0.2652, 0.9033]]}, "definitions": "The barrier for holes is the channel's valence edge less the insulator's, and that for electrons is the insulator's conduction edge less the channel's. By our own rule, the glass's valence edge passes over one filled level for every 20 anions, which in oxides usually puts it 0.2 to 0.7 eV under the highest, and with nitrogen can put it further. Its conduction edge passes over up to as many empty levels that are spread over fewer than ten atoms.", "run_times": ["r²SCAN and HSE06 on the channel's crystal (8 atoms): 8 s on 16 vCPUs (Intel Xeon).", "melt, quench and vibrations of the glass with PET-MAD, 6 runs (102 atoms): 1,607 to 2,035 s each on 4 vCPUs (AMD EPYC).", "r²SCAN relaxation of the glass in the DFT code, 6 runs (102 atoms): 215 to 489 s each on 16 vCPUs (AMD EPYC, Intel Xeon).", "levels of the glass in the DFT code, once with HSE06 and twice with dielectric-dependent PBE0, 6 runs (102 atoms): 404 to 1,233 s each on 16 vCPUs (AMD EPYC, Intel Xeon).", "melt and quench of the insulator on the channel with PET-MAD, 10 runs (279 atoms): 1,294 to 2,071 s each on 16 vCPUs (AMD EPYC).", "r²SCAN relaxation of the stack in the DFT code, 10 runs (375 atoms): 292 to 770 s each on 16 vCPUs (AMD EPYC, Intel Xeon)."]}